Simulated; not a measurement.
{"film": "amorphous In–Ga–Zn oxide (In:Ga:Zn = 10:1:1)", "defect": "one F in place of an O", "series": "F atoms in place of O in amorphous In–Ga–Zn oxide (In:Ga:Zn = 10:1:1), from site to site", "method": "Plane-wave PAW DFT in our DFT code, at the one k-point (¼, ¼, ¼) and at the film's own fixed lattice. r²SCAN found the structures, with the middle of a smooth cutoff at 330 eV in the searches and then at 540 eV. HSE06, DD-PBE0 and HISS are single points at those structures, at 510 eV. DD-PBE0 has 1/ε∞ = 0.25 of exact exchange, by the film's calculated ε∞, and HISS is a double range-separated hybrid. An even number of electrons was relaxed without spin, and then tested for a lower magnetic state in r²SCAN, but not in the hybrids. \"HSE06, relaxed\" is no single point, but has each structure converged again in HSE06. At each charge DFT relaxed starting structures about the site. Where a first round of those gave a form of the wanted sort, with an even number of electrons, a learned potential proposed more. The lowest form of that sort was taken, which needn't be the lowest in the cell. Where hops were searched, it then settled, step by step, into any lower minimum that it reaches with its charge kept, either over less than 0.2 eV or, if that minimum is no hop away, by a way no higher than its lowest hop. The film wasn't annealed about it. At +1 it's the ion F⁻ at the chosen O's site, or within 2.5 Å of it. At −1, r²SCAN searched for a form that traps two further electrons on metals, of which one lies within 4.2 Å of that site or of the ion. Where there is none, or the level (+1/−1) lies over the conduction edge, it's a shallow donor as far as this search shows, and any such trap is at most metastable. Its starts had the ion at or beside its site, so that form and level are for an ion that has had no time to diffuse away. Parting into a neutral vacancy and a distant ion is often lower, and is estimated apart, where both were calculated. That adds the vacancy's formation energy to that of the added ion that is its cell's lowest in r²SCAN, with no interaction or barrier. Charge 0 wasn't searched, since all three traps of one electron that we tested gave it to the band in a larger cell. A formation energy has the Fermi level at the same method's conduction edge, counts F from ½F₂ and O from ½O₂ at rest, and has Kumagai and Oba's correction for a charge's images. A level (q/q′) is the Fermi level at which those charges' lowest forms tie. Unless they say otherwise, levels are counted from the same method's conduction edge in the perfect cell, with its atoms at rest, so a positive one is in the band. The valence edge is that cell's highest filled level, and a level under it means that the holes would rather be in the band. Two charges' forms may lie at different places, and what is calculated from both then includes the energy of that move. The edges are from a 2×2×2 mesh through Γ. Electrons that spread over more than a quarter of the atoms are the band's, and give no value. Atoms' charges and spins, lengths and harmonic wavenumbers are r²SCAN's, the last with all but the defect's own atoms held. A free energy adds the ideal gases, those atoms' modes and an O₂'s spin states, less the chosen O's three modes for each O of the film that those atoms include or replace, and no other change in the film's vibrations or edges. To see whether the glass itself had relaxed, each of r²SCAN's forms was undone and relaxed, which can miss a gain. A form one hop away wasn't, and may include one. It's the end of a hop that was recorded, and others may end lower. In, Ga and Zn count as bonded to O, F or N within 2.65, 2.35 and 2.5 Å, and to Cl within 0.35 more. Two anions are bonded within 2.1 Å, or 2.3 with Cl. A metal's count of O leaves out an added O₂. Its bond to O is broken or made if it passes that length by 0.15 Å on both sides. Coordinates are in Å from the middle of the defect's anions, or from the O that has most of a lone hole, as are a form's distances to the chosen site and to other forms. The film's change leaves out any atom that is added or taken out, with its bonds.", "film's_making": "The film is modelled by 7 cubic, periodic and stoichiometric cells of 177 atoms, with no surface and no hydrogen of their own. A learned potential cooled each from a melt, at 30 K/ps from 1,900 to 700 K, at no pressure. Most compositions were cooled more slowly, but those like this one then tend to crystallise. 1 more of this film's cells was dropped for beginning to crystallise. r²SCAN relaxed the cells to zero pressure, though a cube keeps a shear stress of about 1 GPa, and aged them: it put a vacancy (neutral, and +2) or a proton at each O, or a hydride beside each metal atom, relaxed, undid that and relaxed again, and kept any form that was over 0.04 eV lower with no O–O or metal–metal bond. A wider search can still find lower ones. A sputtered or ALD film isn't made so, and its structure may differ.", "known_errors": "At 30 sites of ten such defects in three compositions, r²SCAN's search was repeated with up to twice the starts and other random shakes. Of their 55 forms, 51 kept their energy within 0.05 eV. The other four differed by 0.3 to 0.5 eV (20 to 35% of r²SCAN's mean gap), two each way, so a search can miss a lower form. The two that fell were among the five traps beside F or Cl, so the level (+1/−1) may well be too high, there by 0.15 eV. In cells four times as large, relaxed again in r²SCAN at the lower cutoff and with no new search, 55 formation energies moved by 0.13 eV, and 39 levels by 0.12 (root mean squares; both about 9% of that gap). Those of charged added O, of two holes and of two trapped electrons moved by up to 0.5. At the same structures, 16 r²SCAN levels differed in VASP by 0.04 eV, and 47 formation energies by 0.08 (root mean squares; 3 and 6% of that gap). From each method's conduction edge, 27 two-electron levels of added O, and of N, F or Cl in an O's place, lay on average 0.60 eV higher in r²SCAN than in the RPA with G₀W₀'s edge, and 0.42 higher in HSE06 (20 and 14% of G₀W₀'s gap). DD-PBE0's and HISS's differed from the RPA's by 2 and 4% of it (root mean squares).", "lab_check": "No energy or level of this defect in an amorphous film was compared with a measurement, so those and their trends with composition are unchecked. In crystals, the enthalpies of making ZnF₂ and GaF₃ from their metals' oxides and F₂, with O₂ given off, were compared with measured ones, at 298 K and with r²SCAN's harmonic modes. HSE06's were 2.5% off (0.05 eV for each F; a root mean square), within our bar of 0.2 eV, r²SCAN's and DD-PBE0's 3%, and HISS's 6%. In crystalline In₂O₃ and ZnO, r²SCAN's search found no form that traps further electrons. That agrees with measured films of In₂O₃ and (Mg,Zn)O, in which F is a shallow donor, though most of their F gives no carrier. HSE06's gap of amorphous InGaZnO₄ is 21% under measured ones, and DD-PBE0's and HISS's are 8 to 9% over.", "cell": {"atoms": "In60 Ga6 Zn6 O105", "side_Å": 13.31, "film's_density_g/cm³": 6.57}, "site": "cell 6, site 79 (In4), an O that was chosen at random, apart from its cell's others, though its defect then led to a lower form of the cell", "that_O_in_the_perfect_film": {"its_metals_(and_how_many_O_each_has)": "In at 2.09 Å (5 O), In at 2.15 Å (6 O), In at 2.26 Å (5 O), In at 2.42 Å (6 O)", "Bader_charge_e": -1.26, "electron's_potential_energy_over_the_mean_at_O_eV": -0.08, "atoms_within_3.5_Å_of_it_xyz": "O 0.00 0.00 0.00; In -0.87 -0.75 -1.74; In 2.10 0.41 0.16; In -0.81 2.10 -0.19; In -0.43 -0.30 2.36; O -0.87 1.75 1.85; O 1.74 -0.33 2.26; O 1.20 2.53 -0.76; O -1.36 1.46 -2.16; O 2.33 -1.85 -0.50; O -2.66 -1.43 -0.85; O -2.65 -0.45 2.15; O -0.05 -3.47 0.29"}, "cell's_gap_eV": {"r²SCAN": 1.02, "HSE06": 2.03, "DD-PBE0": 2.72, "HISS": 2.98, "HSE06, relaxed": 2.08}, "calculated_static_permittivity_in_the_correction": 14.6, "charges": [{"charge": "+1", "starting_structures": "24", "it_is": "a fluoride ion", "its_anions": [{"atom": "F", "its_metals_(and_how_many_O_each_has)": "In at 2.15 Å (4 O), In at 2.26 Å (5 O), In at 2.50 Å (4 O)", "Bader_charge_e": -0.79}], "from_the_chosen_site_Å": 0.19, "film's_change": {"furthest_move": "O by 0.85 Å", "move_over_0.5_Å": "1 O and 1 Zn", "bonds_made": "1 Zn–O"}, "atoms_within_3.5_Å_xyz": "F 0.00 0.00 0.00; In -1.00 -0.67 -1.77; In 2.15 0.63 0.27; In -0.99 2.29 -0.14; In -0.47 -0.11 2.65; O -0.72 1.86 1.85; O 1.11 2.51 -0.65; O -1.42 1.43 -1.99; O 2.27 -1.65 -0.44; O 1.67 -0.11 2.30; O -2.70 -1.31 -0.73; O -0.09 -3.21 0.38; O -2.66 -0.25 2.26", "its_own_atoms'_wavenumbers_cm⁻¹": [375, 237, 205], "formation_energy_eV": {"r²SCAN": -1.59, "HSE06": -1.39, "DD-PBE0": -1.09, "HISS": -1.0, "HSE06, relaxed": -1.35}, "of_which_the_images'_correction_in_r²SCAN_eV": 0.11, "to_add_for_a_free_energy_eV": {"against": "1 bar of F₂ and 0.2 bar of O₂", "100 °C": -0.06}}, {"charge": "−1", "starting_structures": "41, of which 35 shared their charge with a band, or had no bond to hold it", "it_is": "a fluoride ion, with two electrons trapped near it", "its_anions": [{"atom": "F", "its_metals_(and_how_many_O_each_has)": "In at 2.25 Å (5 O), In at 2.37 Å (5 O)", "Bader_charge_e": -0.83}], "trapped_electrons": {"of_the_highest_filled_level": "In with 3 O has 23% (and gains 0.66 e), In with 5 O has 14% (and gains 0.39 e)", "closest_of_those_metals": "In–In at 3.06 Å, against 3.72 in the perfect film"}, "from_the_chosen_site_Å": 2.1, "film's_change": {"furthest_move": "O by 1.55 Å", "move_over_0.5_Å": "4 O and 1 Zn", "bonds_broken": "3 In–O", "bonds_made": "4 In–O and 1 Zn–O"}, "atoms_within_3.5_Å_xyz": "F 0.00 0.00 0.00; In 0.06 1.43 1.74; In -1.29 -1.54 -1.26; O -0.22 -0.72 2.49; O -1.95 0.55 -1.71; In 0.03 1.42 -2.35; In 0.76 -2.27 1.39; O 0.45 -2.68 -0.61; Zn -2.10 -0.62 1.84; O -2.14 1.41 1.50; O 2.18 1.49 1.48; O -2.48 -1.86 0.45; O 2.99 -0.17 -1.15; In 1.82 -1.74 -2.08; O -0.16 -1.57 -3.00; In 2.45 2.26 -0.69; O 2.75 -1.46 1.60", "its_own_atoms'_wavenumbers_cm⁻¹": [285, 203, 191], "trapped_electrons'_Kohn–Sham_level_from_the_conduction_edge_eV": {"r²SCAN": -0.41, "HSE06": -0.94, "DD-PBE0": -1.58, "HISS": -1.45, "HSE06, relaxed": -1.15}, "formation_energy_eV": {"r²SCAN": 0.67, "HSE06": 0.57, "DD-PBE0": 0.27, "HISS": 0.38, "HSE06, relaxed": 0.5}, "of_which_the_images'_correction_in_r²SCAN_eV": 0.04, "to_add_for_a_free_energy_eV": {"against": "1 bar of F₂ and 0.2 bar of O₂", "100 °C": -0.08}}], "between_the_charges'_forms_in_r²SCAN_Å": {"+1 and −1": 2.0}, "levels_from_the_conduction_edge_eV": {"(+1/−1)": {"r²SCAN": 1.13, "HSE06": 0.98, "DD-PBE0": 0.68, "HISS": 0.69, "HSE06, relaxed": 0.93}}, "stablest_of_these_charges_at_the_conduction_edge,_before_any_hop": {"r²SCAN": "+1", "HSE06": "+1", "DD-PBE0": "+1", "HISS": "+1", "HSE06, relaxed": "+1"}, "those_methods_agree_on_it": true, "formation_energy_of_this_site's_bare_vacancy,_before_any_settling_elsewhere,_by_charge_eV": {"+2": {"r²SCAN": 2.68, "HSE06": 2.85, "DD-PBE0": 3.47, "HISS": 4.1, "HSE06, relaxed": 2.92}, "0": {"r²SCAN": 3.27, "HSE06": 3.07, "DD-PBE0": 3.08, "HISS": 3.53, "HSE06, relaxed": 3.04}}, "energy_of_filling_it_from_½F₂,_with_electrons_at_the_conduction_edge_eV": {"from charge 0 to +1": {"r²SCAN": -4.86, "HSE06": -4.46, "DD-PBE0": -4.18, "HISS": -4.53, "HSE06, relaxed": -4.4}, "from charge +2 to +1": {"r²SCAN": -4.27, "HSE06": -4.24, "DD-PBE0": -4.56, "HISS": -5.1, "HSE06, relaxed": -4.27}}, "if_it_parts_into_that_vacancy_and_a_distant_ion": {"added_ions_compared_in_this_cell": 2, "formation_energy_of_the_lowest_at_−1_eV": {"r²SCAN": -3.05, "HSE06": -2.96, "DD-PBE0": -3.28, "HISS": -3.67, "HSE06, relaxed": -2.98}, "its_sum_with_the_neutral_vacancy's_eV": {"r²SCAN": 0.23, "HSE06": 0.1, "DD-PBE0": -0.19, "HISS": -0.14, "HSE06, relaxed": 0.06}, "that_sum_over_the_searched_form_at_−1_eV": {"r²SCAN": -0.45, "HSE06": -0.47, "DD-PBE0": -0.47, "HISS": -0.53, "HSE06, relaxed": -0.44}, "level_(+1/−1)_with_that_sum,_from_the_conduction_edge_eV": {"r²SCAN": 0.91, "HSE06": 0.75, "DD-PBE0": 0.45, "HISS": 0.43, "HSE06, relaxed": 0.71}}, "notes": ["Adding this defect and undoing it lowered the cell by 0.22 eV in r²SCAN, so the search began again from the lower cell, in which the chosen O may have moved, and all values are counted from that.", "At charge −1, a lower form was kept from the search before that. Its film's change may include the difference between the two cells.", "At charge +1, this is the form into which it settled while its hops were searched, 0.03 eV under the first search's lowest in r²SCAN. ", "At charge −1, in r²SCAN, the highest filled level lies within 0.55 eV of the conduction edge, so in a larger cell the band may take its electrons.", "At charge −1 the ion lies 2.1 Å from its site, so that form may be better seen as an added ion near a neutral vacancy.", "In r²SCAN, HSE06, DD-PBE0, HISS and relaxed HSE06 it's a shallow donor here, unless the ion can leave its site behind, and this form at −1 is at most metastable."], "note_on_the_runs": "A run of rough relaxations has up to four, with the time of all and the steps of the longest.", "run_times": ["rough r²SCAN relaxations of a search, in our DFT code, 68 runs (177 atoms): 80 to 4,400 s each on 4 vCPUs (AMD EPYC, AMD EPYC 9755, Intel Xeon).", "relaxations with a learned potential, and not DFT, 2 runs (177 atoms): 8 to 9 s each on one shared H100.", "r²SCAN relaxation and single point, in our DFT code, 6 runs (177 atoms): 241 to 453 s each on 8 vCPUs (AMD EPYC, AMD EPYC 9755, Intel Xeon).", "single points in HSE06, DD-PBE0, HISS, with the search for lower states, in our DFT code, 5 runs (177 atoms): 42 to 65 s each on one H100.", "HSE06 relaxation and single point, in our DFT code, 5 runs (177 atoms): 23 to 27 s each on one H100.", "r²SCAN force constants by finite differences, in our DFT code, 5 runs (177 atoms): 272 to 720 s each on 8 vCPUs (AMD EPYC, AMD EPYC 9755, Intel Xeon).", "the molecule F₂ in each method, with its modes, in our DFT code (2 atoms): 194 s on 8 vCPUs (AMD EPYC 9755).", "the molecule O₂ in each method, in our DFT code (2 atoms): 82 s on one H200.", "rough r²SCAN relaxations of a search, in our DFT code (177 atoms): 35 s on 8 vCPUs (AMD EPYC).", "single points in r²SCAN, HSE06, DD-PBE0, HISS, with the search for lower states, in our DFT code (177 atoms): 170 s on one H100.", "single points in HSE06, with the search for lower states, in our DFT code (177 atoms): 53 s on one H100.", "r²SCAN relaxation and single point, in our DFT code (177 atoms): 12 s on one H200."]}